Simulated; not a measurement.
{"formula": "Ti7SiN8", "space_group": "Fm-3m", "property": "vacancy", "of": {"defect": "N vacancy", "site": ["N", "24e", 0.2688, 0, 0], "charge": 0}, "method": {"name": "r²SCAN supercell, relaxed in a fixed cell", "program": "dft", "known_error": "In 25 pure metals the vacancy's energy was 0.3 eV from the measured one on average and up to 1.1 eV off; no alloy or metallic compound was checked, and of magnetic compounds only two oxides, whose O vacancies were 0.3 and 0.9 eV too high."}, "notes": ["It is in a supercell of 96 atoms that repeats every 10.3 Å.", "In the compound the chemical potential of N is at most its element's, and wherever it is lower, the vacancy costs less by as much.", "An element's sites are numbered in the order in which the structure lists them."], "structure": {"cell": {"a": 8.403}, "sites": [["Ti", "4a", 0, 0, 0], ["Ti", "24d", 0, 0.25, 0.25], ["Si", "4b", 0.5, 0.5, 0.5], ["N", "8c", 0.25, 0.25, 0.25], ["N", "24e", 0.2688, 0, 0]], "relaxed_in": "r²SCAN", "starting_structure": "an ordered model of a disordered alloy, made by putting other elements into a structure from the Materials Project or the Crystallography Open Database and relaxing it with the learned potential PET-OMat"}, "values": {"formation_energy_with_its_atom_put_in_its_element_eV": 3.05, "the_same_with_no_atom_moved_eV": 3.15, "element_as": "N₂ molecules", "change_of_net_moment_muB": 0.0}, "ground_state": {"method": "r²SCAN", "program": "dft", "energy_above_hull_meV_per_atom": 175, "magnetic_order": "none"}, "notes_on_the_results": {"notes": ["Of the sites that DFT relaxed, the cheapest is N2.", "Relaxing moves the nearest atoms: 1 Si by 0.04 Å outwards; 5 Ti by under 0.01 Å on average.", "A learned potential (PET-OMat) gave DFT its first guesses, and found no other low minimum by pushing the atoms around this vacancy. Also relaxed: N1, 0.02 eV higher (its largest move is Ti's 0.07 Å)."]}, "run_times": {"this_property": ["The learned potential PET-OMat, relaxations of a supercell with a vacancy (95 atoms, 2 defect positions): 51 s on 16 vCPUs (AMD EPYC).", "r²SCAN relaxation in a fixed cell, 3 runs (3×3×3 k-mesh): from 88 s (95 atoms, 4 steps) to 2.0 min (95 atoms, 6 steps) on 16 vCPUs (AMD EPYC), summing to 4.9 min.", "r²SCAN single point, 8 runs (95 atoms): from 55 s (3×3×3 k-mesh) to 5.1 min (192 k-points) on 16 vCPUs (AMD EPYC), summing to 23 min.", "r²SCAN single point, 2 runs (16 atoms): 19 s (162 k-points) and 81 s (1,152 k-points) on 4 vCPUs (AMD EPYC).", "Together these used 7.8 vCPU-hours.", "Its runs, timed or not, include those on the perfect crystal, but not any shared ones behind its element's energy."]}}